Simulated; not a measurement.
{"formula": "KBiS2", "space_group": "R-3m", "property": "self-trapping of a carrier as a small polaron", "of": {"carrier": "electron"}, "method": {"name": "r²SCAN+rVV10 supercell at one k-point, searched from several distortions in PBEsol, with the carrier's self-interaction avoided by taking its energy from an orbital of the distorted, neutral cell and its forces from a run with a twentieth of it, and corrected for the cell's size", "program": "VASP 6.6.1, with our DFT code for the permittivities, and pydefect 0.10.1 for the correction", "known_error": "In 34 cases in oxides and halides, of which only three were free holes, it agreed with measurement on whether a carrier traps itself."}, "notes": ["A starting distortion around a single atom was calculated for Bi, and for no other element.", "The values leave out spin–orbit coupling.", "The remaining notes are on the crystal's structure and ground state.", "Without spin–orbit coupling, the gap in r²SCAN+rVV10 of a compound of Pb, Bi or Po can be far wider than the real one, as it is in PbTe and Bi₂Te₃.", "With spin–orbit coupling a gap in r²SCAN+rVV10 is usually too narrow, so it needn't be nearer the real one than the gap without."], "caution": "The crystal's structure or ground state is in some doubt; see the notes after the results.", "values": {"trapping_energy_eV": 0.0}, "structure": {"cell": {"a": 4.105, "c": 22.032}, "sites": [["K", "3a", 0, 0, 0], ["Bi", "3b", 0, 0, 0.5], ["S", "6c", 0, 0, 0.2382]], "relaxed_in": "r²SCAN+rVV10", "starting_structure": "a measured one from the Crystallography Open Database"}, "ground_state": {"method": "r²SCAN+rVV10", "program": "our DFT code", "energy_above_hull_meV_per_atom": 0, "magnetic_order": "none"}, "notes_on_the_results": {"notes": ["The supercell has 48 atoms, and its images lie 11.3 Å apart. In that cell, at one mean-value k-point, away from Γ, VASP relaxed two starting distortions with PBEsol, in which none bound the electron, and then the likeliest of them with r²SCAN+rVV10. In r²SCAN+rVV10, at that k-point, the undistorted cell's lowest empty orbital is 68% on Bi and 29% on S, counting only what lies within spheres about the atoms, which would miss much of it if it is s-like.", "No self-trapped electron was found. Held on a single Bi (one with 6 S neighbours), it costs 0.64 eV more than a free electron at the conduction-band bottom, and is on the verge of spreading out. So the trapping energy is given as 0. A large polaron, wider than the cell, isn't ruled out.", "The remaining notes are on the crystal's structure and ground state.", "Learned potentials relaxed some other structures of this formula and put them higher, and DFT didn't calculate them, so one may still be lower."]}, "run_times": {"this_property": ["Our DFT code, r²SCAN single point, 2 runs (4 atoms): 4 s (100 k-points) and 6 s (392 k-points) on 4 vCPUs (AMD EPYC).", "Our DFT code, r²SCAN single point with band energies, 4 runs (4 atoms, 100 k-points): from 4 s (bands at 15 k-points) to 7 s (bands at 69 k-points) on 4 vCPUs (AMD EPYC), summing to 22 s.", "Our DFT code, r²SCAN DFPT Γ-point phonons, permittivity and Born charges with their ground state (4 atoms, 196 k-points, further k-points of its own for the field's response): 22 s on 4 vCPUs (AMD EPYC).", "Our DFT code, r²SCAN DFPT Γ-point phonons with their ground state (4 atoms, 578 k-points): 13 s on 16 vCPUs (AMD EPYC).", "pydefect, finite-size charge corrections: 2 s on 4 vCPUs (AMD EPYC)."]}}